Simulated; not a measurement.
{"formula": "CuIn3As2Se2", "space_group": "P-4m2", "property": "surface energy and work function", "of": {"face": "(0 0 1)", "termination": "half a plane of Cu, with Se at 1.20 Å beneath it as cut"}, "method": {"name": "r²SCAN+rVV10 on a slab", "program": "dft", "known_error": "In our r²SCAN tests, work functions were 0.2 eV too low on average and up to 0.7 (37 faces of 16 crystals), and five elements' mean surface energies within 21% of measurement; compounds' are untested."}, "notes": ["The surface stress is rough: in our test on one face of a metal, it went from 0.8 to 1.9 N/m with the mesh and the thickness.", "The cut leaves half of one plane on each side, and a face that ends in a whole plane can have very different values.", "The cut breaks 11.2 Cu–Se (2.43 Å) bonds per nm², for the two new faces together.", "The slab is bare and stoichiometric. A learned potential (PET-OMat) chose its cut and starting positions, from which r²SCAN+rVV10 relaxed it. A reconstruction may have been missed, and no other thickness was tried.", "The remaining notes are on the crystal's structure and ground state.", "r²SCAN+rVV10 puts Cu's and Ag's filled d levels too high, so such a compound's gap is typically 0.6 to 1.1 eV too narrow, and can close."], "caution": "Some of these results are doubtful; see the notes after them.", "values": {"surface_energy_J_per_m2": 0.37, "work_function_eV": null, "tensile_surface_stress_averaged_over_directions_N_per_m": 0.1, "outer_atoms_move_out_from_slab_middle_A": {"Cu": -1.16}}, "structure": {"cell": {"a": 4.224, "c": 11.731}, "sites": [["Cu", "1a", 0, 0, 0], ["In", "1d", 0, 0, 0.5], ["In", "2f", 0.5, 0.5, 0.2365], ["As", "2g", 0, 0.5, 0.3678], ["Se", "2g", 0, 0.5, 0.8974]], "relaxed_in": "r²SCAN+rVV10", "starting_structure": "a calculated one from the Materials Project", "slab": {"atoms": 16, "thickness_A": 11.7, "surface_cell": {"a": 5.97, "b": 5.97, "gamma": 90.0}}}, "ground_state": {"method": "r²SCAN+rVV10", "program": "dft", "energy_above_hull_meV_per_atom": 8, "magnetic_order": "none"}, "notes_on_the_results": {"notes": ["The crystal has next to no gap, but the slab has one of 1.40 eV, and its Fermi level is taken at the middle of that. So its levels are unreliable, and aren't given as values.", "Relaxing moves Cu atoms by up to 1.2 Å, so the values are of a face that has rearranged, and may no longer end as it was cut.", "The atoms of so soft a crystal can stay where the learned potential left them, with forces under the limit, so the outer atoms' moves are unsure."]}, "run_times": {"this_property": ["The learned potential PET-OMat, first guess at the structure, which DFT may not use (8 atoms): 9 s on 4 vCPUs (AMD EPYC).", "The learned potential PET-OMat, screening and relaxations of candidate slabs, 3 runs (at most 112 atoms): from 39 s (1 face) to 5.8 min (14 faces) on 16 vCPUs, summing to 7.5 min.", "r²SCAN+rVV10 relaxation in a fixed cell (16 atoms, 49 k-points, cell with vacuum, 4 steps): 37 s on 4 vCPUs (Intel Xeon 6975P-C).", "r²SCAN+rVV10 relaxation in a fixed cell (24 atoms, 36 k-points, cell with vacuum, 6 steps): 2.1 min on 16 vCPUs (AMD EPYC).", "r²SCAN+rVV10 single point, 3 runs: from 51 s (8 atoms, 1,040 k-points) to 2.7 min (16 atoms, 600 k-points) on 4 vCPUs, summing to 5.6 min.", "r²SCAN+rVV10 single point (24 atoms, 65 k-points, cell with vacuum): 70 s on 16 vCPUs (AMD EPYC).", "r²SCAN+rVV10 single point with band energies (16 atoms, 100 k-points, bands at 17 k-points, cell with vacuum): 63 s on 4 vCPUs (AMD EPYC).", "r²SCAN+rVV10 relaxation in a fixed cell, 2 runs (24 atoms, 27 k-points, cell with vacuum, 5 steps): 64 to 69 s each on 16 vCPUs (AMD EPYC).", "r²SCAN+rVV10 single point, 3 runs: from 31 s (8 atoms, 1,105 k-points) to 68 s (24 atoms, 65 k-points, cell with vacuum) on 16 vCPUs (AMD EPYC), summing to 2.7 min.", "Together these used 4.7 vCPU-hours.", "These runs were for 4 cuts of its faces together."]}}